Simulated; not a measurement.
{"formula": "C22H30O4S2Si2", "space_group": "P-1", "property": "effective masses", "method": {"name": "r²SCAN+rVV10 without spin–orbit coupling or phonons, as the bare bands' conductivity masses, averaged over each edge's carriers at 300 K", "program": "The DFT code and BoltzTraP2 26.3.1"}, "notes": ["A carrier's mass is the harmonic mean over directions.", "The distance to the next band is the least at one k-point, among the states within 0.1 eV of the edge.", "A density-of-states mass gives the effective density of states at 300 K, and can lie under the conductivity mass where a band isn't parabolic.", "Values are capped at 50 mₑ. A heavier mass is only rough, and the interpolation's noise can make it far too light.", "Coordinates of k are in the reciprocal axes of the conventional cell.", "The remaining notes are on the crystal's structure and ground state.", "In a crystal of molecules, the gap in r²SCAN+rVV10 was typically 35 to 45% narrower than by G₀W₀ in our tests."], "caution": "The crystal's structure or ground state is in some doubt; see the notes after the results.", "structure": {"cell": {"a": 5.631, "b": 9.516, "c": 11.12, "alpha": 86.59, "beta": 82.04, "gamma": 86.68}, "sites": [["H", "2i", -0.083, 0.1806, 0.175], ["H", "2i", 0.0771, 0.0313, 0.7101], ["H", "2i", 0.0262, 0.3425, 0.4616], ["H", "2i", 0.1876, 0.5019, 0.0345], ["H", "2i", 0.0787, 0.8383, 0.1307], ["H", "2i", 0.2597, 0.6795, 0.8847], ["H", "2i", 0.3357, 0.7427, 0.7337], ["H", "2i", 0.2895, 0.4253, 0.3957], ["H", "2i", 0.2497, 0.2469, 0.367], ["H", "2i", 0.4063, 0.4975, 0.1356], ["H", "2i", 0.3295, 0.3399, 0.0776], ["H", "2i", 0.3818, 0.9125, 0.5691], ["H", "2i", 0.3414, 0.7222, 0.1001], ["H", "2i", 0.4338, 0.7043, 0.471], ["H", "2i", 0.3032, 0.8782, 0.0046], ["Si", "2i", 0.0196, 0.4082, 0.2408], ["C", "2i", 0.0396, 0.0165, 0.619], ["C", "2i", 0.1847, 0.7208, 0.8036], ["C", "2i", 0.1767, 0.9307, 0.4188], ["C", "2i", 0.158, 0.3505, 0.38], ["C", "2i", 0.1744, 0.4331, 0.7216], ["C", "2i", 0.2127, 0.949, 0.539], ["C", "2i", 0.2577, 0.4422, 0.1099], ["C", "2i", 0.2698, 0.8308, 0.0968], ["C", "2i", 0.328, 0.3444, 0.684], ["C", "2i", 0.3624, 0.856, 0.3375], ["C", "2i", 0.4876, 0.7405, 0.3767], ["O", "2i", 0.3156, 0.0987, 0.8544], ["O", "2i", 0.3383, 0.0733, 0.1829], ["S", "2i", 0.4308, 0.9284, 0.1849]], "relaxed_in": "r²SCAN+rVV10", "starting_structure": "a measured one from the Crystallography Open Database"}, "values": {"electron_mass_mₑ": 10, "electron_masses_by_direction_mₑ": {"at 25° from [1−1−1]": 4.5, "at 11° from [101]": 17, "at 15° from [11−1]": "over 50"}, "electron_density_of_states_mass_mₑ": 9.1, "effective_density_of_conduction_states_at_300_K_per_cm3": 6.9e+20, "conduction_bottom_at": "zone-boundary point k = (0.5, 0, 0)", "distance_to_the_next_conduction_band_eV": 0.49, "hole_mass_mₑ": "over 50", "hole_masses_by_direction_mₑ": {"at 13° from the normal to the bc plane": 30, "at 17° from [011]": "over 50", "at 11° from [01−1]": "over 50"}, "hole_density_of_states_mass_mₑ": 16, "effective_density_of_valence_states_at_300_K_per_cm3": 1.6e+21, "valence_top_at": "zone-boundary point k = (0.5, 0, 0)", "distance_to_the_next_valence_band_eV": 0.6}, "ground_state": {"method": "r²SCAN+rVV10", "program": "dft", "energy_above_hull_meV_per_atom": 332, "magnetic_order": "none"}, "notes_on_the_results": {"notes": ["Electrons, whose edge lies at the zone-boundary point k = (0.5, 0, 0): 4.50 mₑ at 25° from [1−1−1], 17.0 at 11° from [101] and 83 at 15° from [11−1], with a harmonic mean of 10.2. Their density-of-states mass, with all bands and valleys, is 9.11 mₑ. At the edge's own wavevector, the next band lies 0.65 eV higher. Among the states within 0.1 eV of the edge, that vertical distance falls to about 0.49 eV.", "Holes, whose edge lies at the zone-boundary point k = (0.5, 0, 0): 30.3 mₑ at 13° from the normal to the bc plane, 120 at 17° from [011] and 470 at 11° from [01−1], with a harmonic mean of 69. Their density-of-states mass, with all bands and valleys, is 15.7 mₑ. At the edge's own wavevector, the next band lies 0.60 eV lower. Among the states within 0.1 eV of the edge, that vertical distance is no smaller.", "The remaining notes are on the crystal's structure and ground state.", "The crystal's relaxation moved far from the starting structure.", "Its volume ends 6% smaller and its cell's b ends 8% shorter than in the measured structure from which it began. The calculation leaves out thermal and zero-point expansion."], "on_the_method": {"known_error": "We have no test on crystals of molecules or on bands as narrow as its electrons' and holes', whose masses depend strongly on the functional, and whose real carriers often hop as small polarons."}}, "run_times": {"this_property": ["r²SCAN+rVV10 single point with band energies, 6 runs (60 atoms, 16 k-points): from 5 s (bands at 1 k-point) to 37 s (bands at 320 k-points) on 16 vCPUs (AMD EPYC), summing to 2.0 min.", "BoltzTraP2, band interpolation and Boltzmann transport (60 atoms, 2 bands, 354 irreducible k-points): 3 s on 4 vCPUs (AMD EPYC).", "Together these used 32 vCPU-minutes."]}}